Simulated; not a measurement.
{"formula": "CsHoZnTe3", "space_group": "Cmcm", "property": "relaxed structure and ground state", "method": {"name": "rVV10", "program": "VASP 6.6.1", "in_general": "The crystal is relaxed with density functional theory in VASP, a plane-wave PAW code, using rVV10, a nonlocal van der Waals functional, with spin. DFT starts from a learned potential's guess (PET-MAD or PET-OMat) where that lies near the starting structure, and from the starting structure too where the guess goes far. A few collinear magnetic orders are tried wherever a moment survives, and the relaxation keeps the starting symmetry unless such an order lowers it. All this is at 0 K, for perfectly ordered crystals, without zero-point energy, spin–orbit coupling or a Hubbard U. VASP gives the energies, forces and stresses, and our own optimiser moves the atoms and the cell, with the stress corrected for the finite cutoff.", "caveats": ["Holding 4f in the core can leave false steps in formation energy against La and Lu, which keep it in the valence. We haven't measured them in rVV10. A frozen 4f shell overstates the lanthanides' contraction. In our r²SCAN tests against measured cells, insulators' volumes were typically 2% too large with Pr or Nd and 1 to 2% too small with Dy to Tm, against 0.5% too large with Y, La or Lu.", "Spin–orbit coupling, which is left out, may narrow this gap. In our tests on 257 tellurides, pooled over methods from PBE and r²SCAN to hybrids and G₀W₀, it took 0.2 eV off the gap in the median, and up to 0.6.", "Our PAW files hold the 4f electrons of Ho in the core, as those of a trivalent ion, so its 4f moments and levels are left out unless a method treats that shell by name."]}, "notes": ["Ho is calculated as trivalent, with its 4f electrons held in the core, so their moment and levels are left out.", "Holding 4f in the core can leave false steps in formation energy against La and Lu, which keep it in the valence. We haven't measured them in rVV10. A frozen 4f shell overstates the lanthanides' contraction. In our r²SCAN tests against measured cells, insulators' volumes were typically 2% too large with Pr or Nd and 1 to 2% too small with Dy to Tm, against 0.5% too large with Y, La or Lu."], "values": {"volume_Å3_per_atom": 36.26, "density_g_per_cm3": 5.69, "formation_energy_eV_per_atom": -1.079, "band_gap_eV": 1.25, "least_direct_gap_eV": 1.25, "magnetic_order_without_4f_moments": "none"}, "structure": {"cell": {"a": 4.44, "b": 16.708, "c": 11.732}, "sites": [["Cs", "4c", 0, 0.2551, 0.25], ["Ho", "4a", 0, 0, 0], ["Zn", "4c", 0, 0.5421, 0.25], ["Te", "4c", 0, 0.9405, 0.25], ["Te", "8f", 0, 0.3748, 0.5544]], "relaxed_in": "rVV10", "starting_structure": "a measured one from the Crystallography Open Database", "before_relaxation": {"space_group": "Cmcm", "cell": {"a": 4.376, "b": 16.721, "c": 11.582}, "sites": [["Cs", "4c", 0, 0.2555, 0.25], ["Ho", "4a", 0, 0, 0], ["Zn", "4c", 0, 0.5397, 0.25], ["Te", "4c", 0, 0.9411, 0.25], ["Te", "8f", 0, 0.3776, 0.556]]}}, "measured": ["Measured at 153 K: a = 4.376 Å, b = 16.721 Å and c = 11.582 Å (Yao et al., Inorganic Chemistry, 2004; COD 4312035). The relaxed volume is 2.7% larger. In the measured cell, the relaxed fractional coordinates put every atom within 0.05 Å of its measured place."], "notes_on_the_results": {"notes": ["Relaxed CsHoZnTe₃: space group Cmcm, 12 atoms in the primitive cell, 36.26 Å³ per atom, 5.69 g/cm³", "Neighbours: Cs has 8 Te (2 at 3.81, 4 at 3.86 and 2 at 4.09 Å). Ho has 6 Te (2 at 3.10 and 4 at 3.12 Å) [HoTe₆ octahedron]. Zn has 4 Te (2 at 2.68 and 2 at 2.79 Å) [ZnTe₄ tetrahedron, angles 105 to 118°]. Te1 has 2 Zn at 2.79 Å (105° apart), 2 Ho at 3.10 Å and 2 Cs at 3.81 Å. Te2 has 1 Zn at 2.68 Å, 2 Ho at 3.12 Å and 3 Cs (2 at 3.86 and 1 at 4.09 Å). The shortest Ho–Zn distance is 3.75 Å.", "Formation energy: −1.079 eV per atom, from bcc Cs (space group Im-3m), hcp Ho (space group P6_3/mmc), hcp Zn (space group P6_3/mmc) and trigonal Te (space group P3_121).", "Magnetism: no moments survive from a start with parallel spins. Ho's 4f moment is left out, since its 4f electrons are held in the core.", "Band gap (rVV10): 1.25 eV, direct, at Γ. Spin–orbit coupling, which is left out, may narrow this gap. In our tests on 257 tellurides, pooled over methods from PBE and r²SCAN to hybrids and G₀W₀, it took 0.2 eV off the gap in the median, and up to 0.6."]}, "run_times": {"this_calculation": ["VASP, rVV10 single point (12 atoms, 12 k-points, spin-polarised, light settings): 65 s on 16 vCPUs (AMD EPYC).", "The learned potential PET-OMat, finite-difference Hessian to precondition DFT's relaxation, 2 runs (12 atoms): 8 to 9 s each on 4 vCPUs (AMD EPYC).", "VASP, rVV10 relaxation, 2 runs (12 atoms): 4.3 min (81 k-points, 3 steps) and 4.4 min (12 k-points, 5 steps) on 16 vCPUs (AMD EPYC).", "VASP, rVV10 single point with band energies (12 atoms, 24 k-points, bands at 52 k-points): 3.1 min on 16 vCPUs (AMD EPYC).", "Together these used 3.5 vCPU-hours."]}}